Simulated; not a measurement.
{"material": "amorphous SiO₂/largely crystalline HfO₂ with an oxide layer of 50% Ga and 50% Sr", "family": "dipole layers between amorphous silica and largely crystalline hafnia", "design": {"dopant": "Sr", "codopant": "Ga", "share": 50}, "added_cations_1e14_per_cm2": {"Ga": 3.63, "Sr": 3.63}, "method": "Learned potentials made this structure. NEP89 quenched the two films, and PET-MAD relaxed them, and then, with every mass set to 25 u, melted the middle of the stack at 5000 K, held it at 3200 K for 4.5 ps, cooled it to 1400 K in 9 ps and then to 100 K, and relaxed it. r²SCAN at 500 eV (PAW, Γ point, dipole correction) then relaxed it for up to 12 steps, towards 0.12 eV/Å. Atoms tagged 0 stayed where the potentials put them, and those tagged 2 moved as one body. The undoped stacks' and crystalline oxides' values were calculated beforehand in the DFT code, with the same PAW files. A threshold shift is the vacuum step of a blank, which is the same stack with a layer of HfO₂, less this stack's.", "check_against_measurements": "This method missed its check: for six elements, differences between mean shifts were 0.32 V off, where 0.25 was allowed and predicting no change gives 0.44. That supports a large change's direction, and not its size. The other quantities are unchecked. No measured shift was compared for Ga. Measured with Sr alone, in other stacks: the most negative of five caps of unknown dose (Kirsch et al., Applied Physics Letters, 2008), whose shifts were 0.25 to 0.6 V in size (Sivasubramani et al., VLSI Symposium 2007).", "limits": "There is no silicon channel, gate metal or fixed charge, and the layer was put at the interface by hand. The potentials have no explicit long-range electrostatics. PET-MAD's energies favour large dipoles more than r²SCAN's do, so it probably exaggerates differences between layers. The slab's free faces can set its gap. The melt's height is fixed by an assumed volume for each oxide, which the added thickness mostly repeats.", "note": "This is one small glass. Its step scatters from glass to glass by 0.6 to 1.2 V, depending on the layer, so only the mean of many is a prediction. A state's shares are as the DFT code divides it among the atoms, and another division would give other shares.", "zero_of_the_shifts": "The blank only adds HfO₂ to HfO₂, which should shift nothing, yet its vacuum step lies 0.26 ± 0.05 V from that of the stack with no layer, for an unknown cause. So the zero of these shifts is unsure by about that much, and those from the blank were mostly more negative than the measured ones.", "threshold_shift_of_all_cells_V": {"mean": -0.615, "standard_error": 0.08, "cells": 128, "mean_from_the_stack_with_no_layer": -0.35}, "r2SCAN": {"vacuum_step_hafnia_less_silica_eV": -1.647, "slab_gap_eV": 3.928, "highest_filled_state_shares": {"O": 0.94, "Si": 0.04, "Hf": 0.0, "Sr": 0.02, "Ga": 0.0}, "lowest_empty_state_shares": {"O": 0.51, "Si": 0.02, "Hf": 0.32, "Sr": 0.04, "Ga": 0.11}, "threshold_shift_V": -0.356, "largest_force_left_eV_per_angstrom": 0.084, "dopants": {"Ga": {"effective_coordination_number": 4.31, "oxygen_bond_angstrom": 1.887, "share_of_its_oxygens_on_Si": 0.33, "share_of_its_oxygens_on_Hf": 0.67}, "Sr": {"effective_coordination_number": 5.63, "oxygen_bond_angstrom": 2.554, "share_of_its_oxygens_on_Si": 0.45, "share_of_its_oxygens_on_Hf": 0.68}}, "Si_O_Si_bridges": 42, "oxygens_on_one_Si": 12, "O_O_bonds": 0}, "structure_from_the_learned_potentials": {"cell_angstrom": [10.5, 10.5, 30.0], "elements": "O O Si O Si Si Si O O O O Si O O O O O O O Si O Si O Si O Si Si O O Si O Si O O O O O Si O O Si O Si Si O O Si O O O O Si Si O O O Si O Si O O O O O O O O Si O Si Si O Hf O O Hf O Hf O O Hf O Hf O O O O O Hf Hf O O Hf O O O O Hf O O Hf O O O O O O O Hf Hf O O O O Hf O Hf O Hf Hf O O Hf Hf Hf O O Hf O O Hf O Hf O O O O Hf O Hf O O O O Sr Ga O O Ga O O Sr O Sr O O O O Ga Ga Sr O", "tags": "011100011011011010010101011011011011110001000101111110110001100010011101221111111222212112211211212112111122122121222221122211212222211122112121111111111111111111", "positions_angstrom": [[1.367, 3.552, 9.429], [0.273, 4.495, 11.698], [6.746, 5.086, 9.981], [4.793, 4.342, 12.73], [2.68, 0.043, 7.634], [1.785, 3.06, 7.933], [7.221, 2.867, 6.318], [4.488, 9.974, 13.054], [8.897, 8.462, 10.977], [1.906, 1.447, 7.866], [6.387, 8.712, 11.517], [3.924, 8.538, 12.637], [5.672, 4.278, 9.021], [5.88, 5.22, 17.092], [4.955, 7.327, 12.968], [3.459, 10.0, 8.98], [2.476, 3.96, 14.085], [0.466, 3.497, 7.008], [2.461, 7.602, 8.96], [10.474, 1.1, 12.752], [6.526, 1.433, 5.917], [1.7, 6.902, 12.944], [8.234, 2.994, 7.67], [7.638, 9.465, 10.887], [9.153, 5.465, 6.94], [6.334, 7.19, 12.049], [7.488, 1.172, 12.982], [6.089, 9.77, 7.151], [7.846, 0.315, 11.675], [5.189, 10.402, 14.452], [8.081, 5.749, 9.258], [10.45, 8.837, 11.22], [0.445, 1.896, 11.433], [5.876, 3.805, 6.531], [0.913, 1.221, 14.05], [0.574, 7.491, 11.937], [5.972, 6.294, 10.749], [1.113, 3.35, 11.021], [10.291, 7.312, 8.253], [7.688, 7.738, 7.728], [4.943, 3.433, 7.841], [1.325, 7.391, 17.291], [8.811, 6.591, 8.061], [9.366, 3.856, 6.788], [3.839, 0.305, 6.486], [3.594, 8.49, 11.086], [5.399, 0.698, 6.883], [2.674, 3.265, 11.576], [9.381, 0.729, 17.111], [7.48, 6.778, 13.049], [2.564, 8.195, 13.448], [1.988, 5.024, 15.214], [6.323, 3.789, 12.69], [5.242, 8.067, 8.941], [7.18, 4.214, 11.312], [1.999, 1.778, 16.656], [3.756, 8.474, 9.512], [8.5, 3.417, 5.398], [6.584, 8.789, 8.318], [5.44, 9.128, 15.395], [2.724, 5.85, 12.282], [1.533, 9.385, 7.337], [3.312, 3.668, 7.631], [7.314, 9.8, 9.367], [6.731, 0.41, 14.209], [0.505, 9.265, 9.73], [5.182, 1.82, 8.073], [2.39, 8.605, 17.231], [9.008, 1.678, 13.327], [3.179, 4.323, 12.648], [1.046, 8.33, 8.516], [10.032, 9.355, 18.881], [8.409, 9.681, 23.067], [4.911, 0.616, 24.595], [5.765, 7.383, 19.069], [8.55, 0.486, 18.993], [5.098, 1.872, 20.413], [7.017, 3.304, 17.01], [6.332, 2.191, 12.535], [4.94, 4.348, 20.902], [10.066, 3.101, 20.519], [10.156, 5.549, 22.786], [1.404, 4.43, 23.071], [3.159, 0.293, 22.783], [3.157, 5.54, 22.777], [3.872, 7.972, 17.247], [10.159, 0.298, 22.775], [2.464, 9.476, 18.654], [0.688, 5.69, 18.198], [6.659, 7.016, 24.168], [1.407, 0.615, 24.596], [3.37, 5.52, 15.908], [5.665, 8.848, 17.355], [1.404, 3.057, 24.546], [7.24, 4.348, 18.853], [2.547, 1.361, 19.951], [4.904, 3.058, 24.55], [7.431, 6.28, 18.323], [3.156, 3.014, 22.589], [6.91, 9.715, 18.823], [10.481, 2.458, 17.113], [8.406, 5.869, 24.602], [4.856, 9.375, 20.849], [9.352, 6.346, 17.709], [0.716, 6.655, 19.97], [1.437, 3.94, 20.924], [10.157, 8.272, 22.589], [6.658, 8.27, 22.585], [6.805, 3.067, 20.366], [10.158, 7.019, 24.174], [4.908, 5.867, 24.591], [4.672, 0.253, 17.713], [10.159, 3.022, 22.588], [8.493, 4.254, 21.015], [3.159, 7.014, 24.164], [3.158, 8.266, 22.58], [10.16, 1.765, 24.169], [6.66, 0.297, 22.778], [6.659, 1.763, 24.173], [4.21, 0.353, 19.642], [3.955, 3.118, 18.207], [8.409, 0.615, 24.595], [1.408, 9.68, 23.067], [3.158, 1.763, 24.174], [10.022, 8.125, 20.49], [8.866, 3.283, 16.292], [8.408, 8.31, 24.541], [3.304, 3.385, 20.218], [4.907, 8.308, 24.539], [8.41, 3.057, 24.543], [4.908, 4.425, 23.07], [6.659, 5.545, 22.779], [8.408, 4.432, 23.073], [1.177, 9.406, 20.968], [8.416, 1.772, 20.59], [8.423, 9.577, 20.942], [1.41, 8.309, 24.54], [4.909, 9.679, 23.067], [7.21, 7.674, 16.789], [6.737, 8.499, 20.48], [1.41, 5.868, 24.597], [0.025, 1.474, 19.22], [6.653, 3.018, 22.592], [0.991, 4.469, 16.362], [9.195, 5.071, 13.228], [1.157, 0.03, 19.508], [1.74, 9.477, 16.02], [7.05, 4.267, 14.024], [2.089, 0.585, 15.218], [8.186, 7.114, 20.084], [2.855, 5.251, 18.904], [5.845, 6.286, 14.941], [7.128, 1.91, 18.452], [3.141, 7.308, 20.301], [1.103, 6.177, 14.316], [5.496, 2.625, 16.049], [3.951, 0.813, 15.08], [10.498, 10.022, 12.319], [4.072, 4.894, 17.523], [4.034, 1.834, 16.793], [9.692, 8.619, 16.534], [10.371, 3.853, 18.626]]}, "structure_after_r2SCAN": {"cell_angstrom": [10.5, 10.5, 30.0], "elements": "O O Si O Si Si Si O O O O Si O O O O O O O Si O Si O Si O Si Si O O Si O Si O O O O O Si O O Si O Si Si O O Si O O O O Si Si O O O Si O Si O O O O O O O O Si O Si Si O Hf O O Hf O Hf O O Hf O Hf O O O O O Hf Hf O O Hf O O O O Hf O O Hf O O O O O O O Hf Hf O O O O Hf O Hf O Hf Hf O O Hf Hf Hf O O Hf O O Hf O Hf O O O O Hf O Hf O O O O Sr Ga O O Ga O O Sr O Sr O O O O Ga Ga Sr O", "tags": "011100011011011010010101011011011011110001000101111110110001100010011101221111111222212112211211212112111122122121222221122211212222211122112121111111111111111111", "positions_angstrom": [[1.367, 3.552, 9.429], [0.399, 4.484, 11.752], [6.754, 5.087, 9.979], [4.937, 4.375, 12.724], [2.68, 0.043, 7.634], [1.785, 3.06, 7.933], [7.221, 2.867, 6.318], [4.624, 10.009, 13.094], [8.957, 8.498, 11.018], [1.906, 1.447, 7.866], [6.452, 8.75, 11.52], [4.042, 8.591, 12.639], [5.672, 4.278, 9.021], [6.227, 5.392, 17.126], [5.055, 7.365, 12.981], [3.459, 10.0, 8.98], [2.676, 4.038, 14.107], [0.466, 3.497, 7.008], [2.461, 7.602, 8.96], [10.683, 1.096, 12.783], [6.526, 1.433, 5.917], [1.839, 6.957, 12.951], [8.234, 2.994, 7.67], [7.7, 9.502, 10.88], [9.153, 5.465, 6.94], [6.403, 7.217, 12.018], [7.682, 1.186, 12.978], [6.089, 9.77, 7.151], [7.958, 0.371, 11.623], [5.398, 10.431, 14.459], [8.081, 5.749, 9.258], [10.517, 8.847, 11.244], [0.647, 1.883, 11.46], [5.876, 3.805, 6.531], [1.147, 1.21, 14.066], [0.658, 7.505, 11.971], [5.998, 6.312, 10.739], [1.234, 3.361, 11.037], [10.291, 7.312, 8.253], [7.688, 7.738, 7.728], [4.943, 3.433, 7.841], [1.712, 7.581, 17.366], [8.811, 6.591, 8.061], [9.366, 3.856, 6.788], [3.839, 0.305, 6.486], [3.663, 8.534, 11.094], [5.399, 0.698, 6.883], [2.81, 3.341, 11.549], [9.758, 0.956, 17.185], [7.59, 6.811, 12.969], [2.673, 8.268, 13.442], [2.275, 5.139, 15.238], [6.472, 3.842, 12.718], [5.242, 8.067, 8.941], [7.242, 4.228, 11.286], [2.33, 1.963, 16.654], [3.756, 8.474, 9.512], [8.5, 3.417, 5.398], [6.584, 8.789, 8.318], [5.618, 9.178, 15.439], [2.851, 5.906, 12.268], [1.533, 9.385, 7.337], [3.312, 3.668, 7.631], [7.314, 9.8, 9.367], [6.952, 0.359, 14.174], [0.505, 9.265, 9.73], [5.182, 1.82, 8.073], [2.794, 8.78, 17.31], [9.208, 1.641, 13.346], [3.328, 4.383, 12.637], [1.046, 8.33, 8.516], [10.454, 9.576, 18.944], [8.827, 9.908, 23.128], [5.329, 0.843, 24.655], [6.182, 7.599, 19.131], [8.938, 0.708, 19.059], [5.496, 2.114, 20.452], [7.362, 3.489, 17.063], [6.53, 2.24, 12.631], [5.333, 4.591, 20.952], [10.472, 3.317, 20.585], [10.575, 5.776, 22.846], [1.823, 4.656, 23.132], [3.577, 0.52, 22.844], [3.576, 5.767, 22.837], [4.255, 8.092, 17.398], [10.577, 0.525, 22.836], [2.863, 9.692, 18.705], [1.078, 5.891, 18.286], [7.077, 7.243, 24.228], [1.825, 0.842, 24.656], [3.686, 5.638, 15.882], [6.041, 9.01, 17.402], [1.822, 3.284, 24.606], [7.611, 4.568, 18.905], [2.967, 1.575, 20.003], [5.322, 3.285, 24.61], [7.833, 6.487, 18.372], [3.575, 3.241, 22.65], [7.328, 9.911, 18.847], [10.842, 2.69, 17.174], [8.824, 6.095, 24.662], [5.291, 9.631, 20.903], [9.752, 6.554, 17.76], [1.125, 6.882, 20.039], [1.853, 4.155, 20.977], [10.576, 8.498, 22.649], [7.076, 8.497, 22.645], [7.214, 3.304, 20.423], [10.577, 7.246, 24.234], [5.326, 6.094, 24.651], [5.078, 0.428, 17.741], [10.577, 3.249, 22.648], [8.908, 4.485, 21.07], [3.577, 7.24, 24.225], [3.576, 8.493, 22.641], [10.578, 1.992, 24.23], [7.078, 0.524, 22.838], [7.077, 1.99, 24.234], [4.636, 0.583, 19.675], [4.316, 3.292, 18.22], [8.828, 0.842, 24.656], [1.826, 9.907, 23.127], [3.577, 1.99, 24.234], [10.443, 8.36, 20.555], [9.212, 3.506, 16.342], [8.826, 8.537, 24.602], [3.712, 3.594, 20.263], [5.326, 8.535, 24.599], [8.828, 3.284, 24.604], [5.326, 4.652, 23.131], [7.077, 5.772, 22.84], [8.827, 4.659, 23.134], [1.588, 9.648, 21.029], [8.816, 2.004, 20.651], [8.835, 9.81, 20.997], [1.828, 8.536, 24.6], [5.328, 9.906, 23.128], [7.576, 7.856, 16.816], [7.163, 8.722, 20.525], [1.828, 6.094, 24.658], [0.428, 1.686, 19.298], [7.071, 3.245, 22.653], [1.343, 4.623, 16.452], [9.358, 5.168, 13.266], [1.574, 0.257, 19.556], [2.171, 9.639, 16.082], [7.224, 4.37, 14.017], [2.399, 0.747, 15.243], [8.616, 7.359, 20.105], [3.225, 5.438, 18.925], [6.09, 6.447, 14.968], [7.517, 2.126, 18.526], [3.587, 7.488, 20.355], [1.324, 6.248, 14.362], [5.887, 2.742, 16.089], [4.262, 0.959, 15.091], [10.634, 10.024, 12.341], [4.414, 5.069, 17.522], [4.394, 1.995, 16.803], [10.12, 8.839, 16.622], [10.722, 4.071, 18.699]]}, "run_times": ["melt and quench of 2 cells with the learned potential PET-MAD, 64 runs (162 atoms): 2,303 to 5,479 s each on 4 vCPUs (AMD EPYC, Intel Xeon).", "r²SCAN relaxation, 128 runs (162 atoms): 106 to 926 s each on 16 vCPUs (AMD EPYC, Intel Xeon).", "HSE06 single point, 4 runs (162 atoms): 407 to 569 s each on 16 vCPUs (AMD EPYC)."]}